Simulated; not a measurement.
{"formula": "Ti5ZnIn4", "space_group": "P4/mmm", "property": "magnetic moments under pressure", "method": {"name": "r²SCAN, from cells of slightly less and more volume with the shape and atoms relaxed, at 0 K", "program": "dft", "known_error": "In our tests of r²SCAN on three strongly magnetic metals, the net moment's fall with pressure was within 12% of the measured one in two of them, but three times too small in YFe₂, and in 29 crystals whose d ln m/d ln V was 1 or more, another meta-GGA found no magnetic order in half, and typically differed by a factor of two in the rest."}, "notes": ["The remaining notes are on the crystal's structure and ground state.", "r²SCAN can give a metal moments that are too large, or that the real one lacks, and can choose the wrong order."], "caution": "The crystal's structure or ground state is in some doubt; see the notes after the results.", "values": {"log_moment_slope_with_log_volume": 4.33, "hydrostatic_bulk_modulus_GPa": 102}, "structure": {"cell": {"a": 2.958, "c": 20.969}, "sites": [["Ti", "1a", 0, 0, 0], ["Ti", "2g", 0, 0, 0.2049], ["Ti", "2g", 0, 0, 0.4131], ["Zn", "1d", 0.5, 0.5, 0.5], ["In", "2h", 0.5, 0.5, 0.1025], ["In", "2h", 0.5, 0.5, 0.308]], "relaxed_in": "r²SCAN", "starting_structure": "a calculated one from the Alexandria database"}, "ground_state": {"method": "r²SCAN", "program": "dft", "energy_above_hull_meV_per_atom": 15, "magnetic_order": "ferrimagnetic", "kind_of_order_is_decided_in_this_method": false}, "notes_on_the_results": {"notes": ["With 2% less and more volume (steps of 0.02 in ln V), and the shape and atoms relaxed, in the same magnetic order, the pressure changes by +2.12 and −1.95 GPa, which is a bulk modulus of 102 GPa. Each 1% of volume changes a by 0.33% and c by 0.35%.", "The integral of the spin density's size, which is 0.37 μB per atom, changes by −9.20% when squeezed and by +8.12% when stretched, so d ln m/d ln V is 4.33. The net moment changes by +0.107 and +0.051 μB per formula unit.", "The remaining notes are on the crystal's structure and ground state.", "The magnetic order is undecided, since the lowest states are too close to rank with confidence."]}, "run_times": {"this_property": ["r²SCAN relaxation in a fixed cell, 5 runs (10 atoms, 576 k-points, spin-polarised): from 22 s (1 step) to 46 s (3 steps) on 16 vCPUs (AMD EPYC), summing to 3.1 min."]}}